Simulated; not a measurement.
{"formula": "LaGd2Mg3Ir2Pt", "space_group": "Amm2", "property": "electric field gradients and quadrupole couplings", "method": {"name": "r²SCAN", "program": "dft", "known_error": "These runs use the DFT code's usual PAW data, as the ground state did."}, "notes": ["The gradients are for atoms at rest. Vzz is the tensor's principal value of largest size. A coupling is the size of eQVzz/h, for the isotope's tabulated quadrupole moment Q (Stone, IAEA, INDC(NDS)-0833, 2021). A site's number counts its element's sites in the structure's order.", "Spin–orbit coupling is left out, which can move the gradients at and beside Gd, Ir and Pt. In our tests it moved some heavy elements' by next to nothing, and Bi's in Bi₂Se₃ by over half.", "The gradient at Gd is less sure than the known error says: in our tests on three metals, Gd's was 0.4 to 1.6 times the measured one.", "We haven't compared a gradient at Pt with measurement, so the known error doesn't cover it.", "The gradients are those of the magnetic state, whose order, uneven filling of the orbitals or slight distortion can give a site a gradient or an asymmetry that the structure's symmetry forbids. Where it makes a site's atoms differ, the largest is given. An NQR line leaves out the hyperfine field of that order, which would split it.", "The remaining notes are on the crystal's structure and ground state.", "r²SCAN can choose the wrong magnetic order in a metal."], "caution": "Some of these results are doubtful; see the notes after them.", "structure": {"cell": {"a": 4.076, "b": 12.758, "c": 7.45}, "sites": [["La", "2a", 0, 0, 0], ["Gd", "4d", 0, 0.2078, 0.371], ["Mg", "2b", 0.5, 0, 0.3394], ["Mg", "4e", 0.5, 0.1233, 0.6967], ["Ir", "4e", 0.5, 0.1692, 0.0764], ["Pt", "2a", 0, 0, 0.5713]], "relaxed_in": "r²SCAN", "starting_structure": "a calculated one from the Open Quantum Materials Database"}, "values": {"sites": {"La": {"Vzz_1e21_V_per_m2": 0.61, "asymmetry": 0.18, "isotope": "139La", "quadrupole_coupling_size_MHz": 3.06, "highest_NQR_line_MHz": 0.653}, "Gd": {"Vzz_1e21_V_per_m2": 5.52, "asymmetry": 0.9, "isotope": "155Gd", "quadrupole_coupling_size_MHz": 169, "highest_NQR_line_MHz": 95.6}, "Mg1": {"Vzz_1e21_V_per_m2": 0.65, "asymmetry": 0.31, "isotope": "25Mg", "quadrupole_coupling_size_MHz": 3.14, "highest_NQR_line_MHz": 0.924}, "Mg2": {"Vzz_1e21_V_per_m2": -0.84, "asymmetry": 0.49, "isotope": "25Mg", "quadrupole_coupling_size_MHz": 4.02, "highest_NQR_line_MHz": 1.16}, "Ir": {"Vzz_1e21_V_per_m2": 16.7, "asymmetry": 0.68, "Vzz_axis": "along a", "isotope": "191Ir", "quadrupole_coupling_size_MHz": 330, "highest_NQR_line_MHz": 177}, "Pt": {"Vzz_1e21_V_per_m2": 7.52, "asymmetry": 0.62}}}, "ground_state": {"method": "r²SCAN", "program": "dft", "energy_above_hull_meV_per_atom": 0, "magnetic_order": "antiferromagnetic"}, "notes_on_the_results": {"notes": ["By Löwdin's projections in the DFT code, Ir's d orbitals hold 8.33 electrons, and dxy + dx²−y² − (dxz + dyz)/2 − dz² is +0.03, with z along the axis of Vzz. These counts move charge from anions to cations, so they compare only between sites with like neighbours, and to about 0.03 electron. A positive imbalance makes Vzz more positive, but uneven p orbitals, which aren't counted, often outweigh it.", "The gradient at Pt is what is left of large parts that cancel.", "The gradient at Ir is less sure than the known error says.", "At La, Gd, Mg1, Mg2 and Pt, a coarser mesh of k-points may change the gradient by up to a quarter, or by 0.04 × 10²¹ V/m² where it is small.", "Where the asymmetry is near 1, Vzz's sign and axis say little."]}, "run_times": {"this_property": ["r²SCAN single point with electric field gradients (18 atoms, 576 k-points, spin-polarised): 6.6 min on 16 vCPUs (Intel Xeon).", "r²SCAN single point with electric field gradients on a coarser k-mesh as a check (18 atoms, 240 k-points, spin-polarised): 2.4 min on 16 vCPUs (Intel Xeon).", "r²SCAN single point (18 atoms, 240 k-points, spin-polarised): 47 s on 16 vCPUs (AMD EPYC).", "Together these used 2.6 vCPU-hours."]}}